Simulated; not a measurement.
{"step": "cyclo[C(CH2CH3)(SiH)CHCHCHCH]* → cyclo[C(CH2CH3)(Si)CHCHCHCH]* + H*", "face": "IrSi(011)", "about": "Part of a network of reactions for the thermal atomic layer deposition of IrSi on itself. The slab was cut from the crystal at rev-vdW-DF2's lattice (a = 5.556, b = 3.295, c = 6.265 Å), and is 7.4 Å thick, with its lowest 50% of atoms held and Si outermost. In rev-vdW-DF2 it had the lowest surface energy, by only 1 to 3%, of 38 endings of 9 low-index faces that aren't polar, each in its smallest cell, at chemical potentials midway between those of the film's equilibria with its two neighbouring solids. In rev-vdW-DF2's tests of this slab with Cl, CO and an adatom, a finer k-mesh than the energies' moved an energy of adsorption by up to 0.03 eV (1.6%), and more held layers by 0.07 eV (4.1%), where the percentages are of those energies' mean size.", "method": "Plane-wave PAW DFT in our DFT code. rev-vdW-DF2 made the structures and vibrations, from starts that learned potentials proposed, and r²SCAN+rVV10, optB88-vdW and RPBE are single points on those structures. optB88-vdW is close kin to rev-vdW-DF2, so their agreement shows little, and RPBE has no dispersion, so it binds large fragments too weakly. A star marks what is adsorbed. Each fragment is alone in its cell on a clean face, where a film that grows is crowded and rough. Energies are electronic, with no zero-point energy unless they say so. The slab is Ir48Si48, with its lowest 48 atoms held, in a cell of 1.57 nm² by 27.5 Å, with a dipole correction. Its k-mesh is 2×2 shifted for structures and 2×2 shifted for energies, which are extrapolated from a Gaussian smearing of 0.2 eV. Each energy had a search for lower electronic states. rev-vdW-DF2's also tested for a magnet, and the other methods have spin only where it found one. Wavenumbers are with the slab held still, so by the reduced mass the stretch of a bond to one of its atoms is too low, by up to about half where that atom is much the lighter. Reactants and products are each at their lowest found, and apart, from runs that aren't among those timed here. Atoms count as bonded within 1.22 times the sum of their covalent radii plus 0.1 Å, and hollows of different stacking aren't told apart.", "search": "The learned potential PET-MAD began 18 scans and 40 guesses with the bonds half made, and refined the lowest, which it also tried at 24 other places. Another learned potential climbed from 32 copies of the lowest tops. DFT tried 2 of the lowest paths, and a lower one may exist. Moves between sites and conformers are taken to be faster than the step. One calculator jumped between all these structures, which is the likely cause of any warning on its trajectory's energy.", "known_errors": ["Against 15 barriers of small molecules on Ru, Rh, Ir and NiAl, derived from measurements (three are those of functionals that match molecular beams, one of them RPBE), the mean absolute error was 0.41 eV (46% of the mean size) in rev-vdW-DF2, 0.50 (55%) in r²SCAN+rVV10, 0.35 (39%) in optB88-vdW and 0.16 (18%) in RPBE. On average rev-vdW-DF2 put the 7 from the gas 0.56 eV (77%) too low, the 5 splittings on the surface 0.29 eV (31%) too low and the 3 recombinations 0.28 eV (22%) too high. In rev-vdW-DF2, 29 differences between them of over 0.2 eV (0.87 on average) were 58% off, and 86% had the right sign. So rev-vdW-DF2 missed our pass mark (0.2 eV and 25%, with differences under 50% off and 85% right in sign). RPBE met it. Trends between faces are barely tested. No measured case had a halogen, a precursor or a large ligand, or was on Mo or a silicide.", "A random 162 steps were searched again on PET-MAD alone, about three times as hard and from another seed. In rev-vdW-DF2 its top was over 0.1 eV lower (about 14% of a typical barrier) in 24, and that much higher in 11. Only 10 of the lower ones were converged saddles that lead to the products, and those were at most 0.5 eV lower.", "As a test of the program alone, VASP made r²SCAN+rVV10 single points on the same structures for 1099 steps of smaller fragments without spin. Its barriers differed from our DFT code's by a mean 0.004 eV (0.6% of their mean size), and by at most 0.03."], "outcome": "The top is a saddle that was converged on DFT's forces, with a negative curvature along its mode. DFT relaxations from its two sides gave the structures before and after it. Those could stop at 0.05 eV/Å, so either may be a shelf and no true minimum.", "top_above_the_reactants_eV": {"rev-vdW-DF2": 0.28, "r²SCAN+rVV10": 0.38, "optB88-vdW": 0.24, "RPBE": 0.1, "range": "0.28 eV, 112% of their mean size (0.14 eV without RPBE)"}, "reaction_energy_eV": {"rev-vdW-DF2": 0.16, "r²SCAN+rVV10": 0.22, "optB88-vdW": 0.13, "RPBE": -0.02, "range": "0.24 eV, 181% of their mean size (0.09 eV without RPBE)", "signs": "too near zero to tell"}, "rates": {"about": "By transition-state theory, at kT/h over the highest in free energy of the top and the two sides, with no tunnelling, diffusion or count of equivalent paths. Where two fragments meet, a constant is per site, and is to be multiplied by both coverages. The adsorbate's atoms vibrate harmonically on a rigid slab, with imaginary modes and those under 50 cm⁻¹ raised to that, which understates the entropy of what is loosely bound.", "°C": [200, 300, 400], "forward": {"rev-vdW-DF2_zero_point_change_to_the_top_eV": -0.05, "rev-vdW-DF2_prefactor_over_the_top_at_300_°C_per_s": "1.3e+13", "log10_rate_constant_per_s": {"rev-vdW-DF2": [10.6, 11.1, 11.5], "r²SCAN+rVV10": [9.6, 10.3, 10.7], "optB88-vdW": [11.1, 11.5, 11.8], "RPBE": [12.6, 12.7, 12.8], "range": [3.0, 2.4, 2.1], "range_without_RPBE": [1.5, 1.2, 1.1]}}, "backward": {"rev-vdW-DF2_zero_point_change_to_the_top_eV": -0.03, "rev-vdW-DF2_prefactor_over_the_top_at_300_°C_per_s": "6.8e+12", "log10_rate_constant_per_s": {"rev-vdW-DF2": [11.9, 12.1, 12.2], "r²SCAN+rVV10": [11.5, 11.8, 11.9], "optB88-vdW": [12.0, 12.2, 12.3], "RPBE": [11.9, 12.1, 12.2], "range": [0.5, 0.4, 0.4], "range_without_RPBE": [0.5, 0.4, 0.4]}}}, "in_rev-vdW-DF2": {"apart": {"cyclo[C(CH2CH3)(SiH)CHCHCHCH]*": "Si to 2 Ir; C to 1 Si (×2); C to 1 Ir", "cyclo[C(CH2CH3)(Si)CHCHCHCH]*": "Si to 3 Ir and 2 Si; C to 1 Si (×2)", "H*": "H to 1 Ir"}, "along_the_path": {"before": {"eV_against_the_top_on_the_structures_mesh": -0.27, "parting_Si9–H10_Å": 1.52, "bonded": "Si to 2 Ir; C to 1 Si (×2); C to 1 Ir"}, "top": {"eV_against_the_top_on_the_structures_mesh": 0.0, "parting_Si9–H10_Å": 2.22, "bonded": "Si to 3 Ir and 2 Si; H to 1 Ir; C to 1 Si (×2)"}, "after": {"eV_against_the_top_on_the_structures_mesh": -0.01, "parting_Si9–H10_Å": 2.58, "bonded": "Si to 3 Ir and 2 Si; H to 1 Ir; C to 1 Si (×2)"}}, "at_the_top": {"bonds_to_the_slab_Å": {"Si9–Ir(s)": [2.31, 2.51, 2.54], "Si9–Si(s)": [2.79, 2.83], "H10–Ir(s)": [1.64], "C11–Si(s)": [1.96], "C17–Si(s)": [1.97]}, "own_bonds_Å": {"C1–C5": 1.53, "C5–C8": 1.54, "C8–Si9": 1.96, "C8–C11": 1.57, "C11–C13": 1.5, "C13–C15": 1.35, "C8–C17": 1.57, "C15–C17": 1.5}, "bader_charge_e": -0.29, "bader_charges_e": {"C1": 0.02, "C5": 0.06, "C8": -0.55, "Si9": 1.45, "C11": -0.58, "C13": -0.05, "C15": -0.06, "C17": -0.57}, "work_function_eV": {"clean": 4.95, "with_it": 4.47}, "d_band_centre_of_the_bonded_atoms_when_clean_eV": -2.12, "largest_move_of_a_slab_atom_Å": 0.36, "wavenumbers_cm-1": "313i 75 90 112 132 158 198 223 263 275 317 334 349 375 414 480 601 655 718 736 751 771 832 897 904 919 964 972 1019 1032 1049 1084 1093 1103 1180 1225 1255 1298 1308 1366 1427 1441 1449 1542 1908 2907 2926 2940 2951 2979 2992 3014 3084 3105", "structure_Å": "C1 0.00 0.00 3.93; H2 -0.44 0.72 3.22; H3 -0.53 -0.96 3.79; H4 -0.22 0.36 4.95; C5 1.51 -0.14 3.71; H6 1.94 -0.83 4.46; H7 1.99 0.84 3.88; C8 1.91 -0.63 2.31; Si9 1.26 0.53 0.87; H10 2.56 2.29 1.20; C11 3.47 -0.63 2.14; H12 3.95 0.12 2.78; C13 3.84 -2.06 2.43; H14 4.87 -2.38 2.56; C15 2.76 -2.87 2.43; H16 2.80 -3.95 2.54; C17 1.50 -2.13 2.08; H18 0.62 -2.42 2.66; Si(s) 0.92 1.72 -1.63; Ir(s) 1.53 -0.62 -1.11; Ir(s) 3.00 1.93 -0.34; Ir(s) -0.92 0.57 -0.37; Si(s) 3.91 -0.26 0.27; Si(s) 1.30 -2.67 0.20"}}, "run_times": ["a search for a fragment's poses with the learned potential PET-MAD (114 atoms): 1,310 s on 16 vCPUs (Intel Xeon).", "a search for a step's saddles with the learned potential PET-MAD (114 atoms): 1,246 s on 16 vCPUs (AMD EPYC).", "rev-vdW-DF2 search for a saddle and its ends in our DFT code, with the learned potential PET-MAD choosing the steps (114 atoms): 1,120 s on 16 vCPUs (Intel Xeon).", "rev-vdW-DF2 relaxation of a slab in our DFT code (96 atoms): 55 s on 16 vCPUs (AMD EPYC).", "rev-vdW-DF2 single point on a slab in our DFT code, with a search for lower electronic states, 3 runs (96 to 114 atoms): 26 to 291 s each on 16 vCPUs (AMD EPYC).", "r²SCAN+rVV10 single point on a slab in our DFT code, with a search for lower electronic states, 2 runs (96 to 114 atoms): 161 to 899 s each on 16 vCPUs (AMD EPYC, Intel Xeon).", "optB88-vdW single point on a slab in our DFT code, with a search for lower electronic states, 2 runs (96 to 114 atoms): 31 to 50 s each on 16 vCPUs (AMD EPYC).", "RPBE single point on a slab in our DFT code, with a search for lower electronic states, 2 runs (96 to 114 atoms): 26 to 37 s each on 16 vCPUs (AMD EPYC).", "searches for saddles and their ends with a learned potential, and not DFT (114 atoms): 42 s on one shared H100.", "rev-vdW-DF2 force constants of an adsorbate by finite differences in our DFT code, 3 runs (114 atoms): 752 to 1,177 s each on 16 vCPUs (AMD EPYC)."]}